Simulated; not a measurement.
{"title": "The residual resistivity of PtSi (MnP type) with vacancies on sites of Pt, 3.0 for each 100 of all its sites, which is 6% of its Pt sites", "composition, at.%": {"Si": 51.5, "Pt": 48.5}, "the perfect crystal": "PtSi (MnP type), Pnma (62)", "series": ["The residual resistivity of PtSi (MnP type) with vacancies on sites of Pt", "The residual resistivity of PtSi (MnP type) with defects, about 3 for each 100 of all the crystal's sites", "The residual resistivity of silicides with vacancies on sites of the other element, about 3 for each 100 of all the crystal's sites"], "method": "The Kubo–Greenwood formula, summed by our own script on the levels and velocities of plane-wave PAW DFT in VASP 6.6.1, in r²SCAN, PBEsol and LDA, all on structures that PBEsol relaxed at 400 eV on 2×2×2 k-points. Each method has one self-consistent run on each cell, on 8 other inequivalent k-points, at 400 eV, with a Gaussian smearing of 0.1 eV and the PBE PAW datasets Si and Pt. The runs have no spin, and no moments were tried. A periodic cell conducts perfectly by itself, so each one's conductivity, as a mean over directions, was summed with an added scattering rate η of 0.1 to 0.5 eV (a Lorentzian's half width), and fitted to 1/(ρ + aη) + cη. The result is the cells' mean ρ, and the extrapolation is our own. The atoms are at rest, so it leaves out phonons, as well as grain boundaries, surfaces, spin–orbit coupling and localisation beyond the cell.", "structures found by": "Three supercells of different shapes each had 100 Si and 100 Pt sites. In each, 6 random Pt atoms were taken out. Each cell was shaken and relaxed on the learned potential PET-MAD, and PBEsol then relaxed its atoms and its cell. The disorder is frozen in, and wasn't annealed. We didn't calculate whether the crystal would hold so much, or would hold it in this form, so a real film may instead have other defects, clusters or a second phase.", "our tests": "We compared about 680 of our results with about 3 defects for each 100 sites, in PBEsol, with the dilute limit by another method and program, which they needn't match exactly. In hosts with ample carriers, about 530 defects with no spin gave a median of 0.99 times that limit, with four fifths between 0.78 and 1.22 times, and all between 0.3 and 2.5. Another 70 weak scatterers, whose limit is under 5 µΩ·cm, gave 0.8 to 2.3 times, and 34 that were run with spin 0.2 to 1.9. In semimetals and other hosts with few carriers, 46 gave 0.1 to 3.3 times. That leaves out the cases that we call unresolved and ten whose guests lay in another place, and no larger amount was compared. The functionals share these errors, so their spread is no bound on them.", "lab check": "This method narrowly passed its lab check on crystals. r²SCAN (or PBEsol, for three with moments) was off by a factor of 1.32 on average, where our limit for passing is 1.35, against the measured residual resistivities of 21 crystals with 2 to 26% of vacancies or solutes. It gave 0.6 to 1.3 times the measured value, but 3.5 times for one nitride whose perfect crystal is unstable. It put in the right order all ten pairs that differ only in amount, and whose measured values differ by over 20%. None had interstitials or exchanged atoms, and none was of NiAl, TiN, Ru, Mo, Rh or Ir.", "doubts": ["Some of these results are doubtful; see the notes after them."], "results": {"r²SCAN": {"the residual resistivity, in µΩ·cm": 86.0, "the same from each cell alone, µΩ·cm": [76.6, 102, 79.4], "the same from η of 0.2 to 0.6 eV, µΩ·cm": 92.1, "the same for the perfect crystal, which should give zero, µΩ·cm": 2.2, "states at the Fermi level, per eV and atom": 0.21, "the perfect crystal's states there": 0.27}, "PBEsol": {"the residual resistivity, in µΩ·cm": 86.0, "the same from each cell alone, µΩ·cm": [74.1, 102, 82.0], "the same from η of 0.2 to 0.6 eV, µΩ·cm": 92.1, "the same for the perfect crystal, which should give zero, µΩ·cm": 2.8, "states at the Fermi level, per eV and atom": 0.23, "the perfect crystal's states there": 0.29}, "LDA": {"the residual resistivity, in µΩ·cm": 86.6, "the same from each cell alone, µΩ·cm": [73.2, 103, 83.4], "the same from η of 0.2 to 0.6 eV, µΩ·cm": 92.8, "the same for the perfect crystal, which should give zero, µΩ·cm": 2.9, "states at the Fermi level, per eV and atom": 0.23, "the perfect crystal's states there": 0.28}}, "the methods' range, as % of their mean": 1, "the resistivity over the number of defects for each 100 of all the sites, µΩ·cm": {"r²SCAN": 29, "PBEsol": 29, "LDA": 29}, "each element's rough share of the states at the Fermi level within the atoms' spheres, in r²SCAN, %": {"Si": 24, "Pt": 76}, "the relaxed cells, in PBEsol": {"density, g/cm³": 12.0, "the perfect crystal's density, g/cm³": 12.4, "swelling over the perfect crystal with as many sites, % by volume (unsure by 0.5 points or more)": -2.0, "the largest principal strain of any cell against the perfect crystal, at equal volumes, % (unsure by up to 2 points)": 1.6, "rms move of the atoms from their sites, Å": 0.13, "shortest and typical distance from an atom of the first element to the nearest of the second, Å": {"Pt–Pt": [2.79, 2.85], "Pt–Si": [2.35, 2.41], "Si–Si": [2.42, 2.82]}}, "the first cell": {"vectors, Å": [[5.512, 3.576, -11.906], [11.001, 7.136, 5.938], [5.509, -14.289, 0.003]], "atoms, Å": [["Si", 11.98, -9.89, -8.4], ["Si", 10.05, 6.31, -9.43], ["Si", 9.25, 4.45, -6.43], ["Si", 7.25, -11.61, 0.51], ["Si", 11.97, -6.23, -8.41], ["Si", 10.08, -7.84, 2.44], ["Si", 14.77, -6.24, -6.46], ["Si", 7.27, -8.04, 0.5], ["Si", 12.0, -2.67, -8.43], ["Si", 10.08, -4.67, 2.45], ["Si", 14.71, -2.65, -6.43], ["Si", 7.3, -4.46, 0.49], ["Si", 6.47, -2.69, -2.48], ["Si", 10.09, -0.68, -3.53], ["Si", 9.27, -2.68, -0.53], ["Si", 7.11, -0.93, -5.54], ["Si", 12.03, 0.87, -8.44], ["Si", 10.06, -0.95, 2.46], ["Si", 14.98, 0.86, -6.32], ["Si", 7.3, -0.87, 0.47], ["Si", 6.49, 0.91, -2.47], ["Si", 10.12, 2.4, -3.49], ["Si", 9.3, 0.89, -0.51], ["Si", 7.3, 2.67, -5.46], ["Si", 12.01, 4.4, -8.43], ["Si", 10.05, 2.68, 2.45], ["Si", 14.73, 4.45, -6.43], ["Si", 7.3, 2.68, 0.47], ["Si", 11.99, -9.82, -2.5], ["Si", 10.08, 6.14, -3.47], ["Si", 9.29, 4.46, -0.53], ["Si", 12.77, -8.02, -5.47], ["Si", 11.97, -9.85, 3.49], ["Si", 10.02, 6.26, 2.44], ["Si", 14.71, 8.04, -6.47], ["Si", 12.76, -8.03, 0.49], ["Si", 11.98, -6.25, -2.51], ["Si", 15.55, -4.46, -3.49], ["Si", 14.76, -6.24, -0.52], ["Si", 12.75, -4.44, -5.47], ["Si", 11.83, -6.3, 3.23], ["Si", 15.5, -4.45, 2.47], ["Si", 20.19, -2.67, -6.43], ["Si", 12.77, -4.48, 0.49], ["Si", 11.98, -2.67, -2.48], ["Si", 15.69, -0.83, -3.33], ["Si", 14.76, -2.63, -0.54], ["Si", 12.78, -0.86, -5.44], ["Si", 11.97, -2.71, 3.49], ["Si", 15.48, -0.87, 2.48], ["Si", 14.66, -2.71, 5.48], ["Si", 12.9, -0.81, 0.43], ["Si", 11.9, 0.85, -2.7], ["Si", 15.63, 2.52, -3.54], ["Si", 15.35, 0.91, -0.99], ["Si", 12.82, 2.62, -5.42], ["Si", 11.98, 0.89, 3.47], ["Si", 4.48, -4.46, -3.47], ["Si", 3.7, -6.27, -0.45], ["Si", 13.03, 2.66, 0.4], ["Si", 12.03, 4.43, -2.44], ["Si", 15.67, 6.3, -3.37], ["Si", 15.41, 4.44, -1.03], ["Si", 12.78, 6.23, -5.44], ["Si", 11.97, 4.48, 3.47], ["Si", 4.49, -0.92, -3.47], ["Si", 3.71, -2.67, -0.46], ["Si", 12.9, 6.17, 0.45], ["Si", 17.49, -6.19, -2.46], ["Si", 4.53, 2.68, -9.42], ["Si", 3.79, 0.84, -6.46], ["Si", 18.25, -4.46, -5.43], ["Si", 17.48, -6.21, 3.44], ["Si", 4.51, 2.68, -3.47], ["Si", 3.73, 0.92, -0.48], ["Si", 18.3, -4.46, 0.47], ["Si", 17.38, -2.43, -2.44], ["Si", 9.98, -8.02, -9.39], ["Si", 9.19, -9.81, -6.46], ["Si", 18.21, -0.91, -5.43], ["Si", 6.47, -9.8, -2.47], ["Si", 9.99, -8.04, -3.51], ["Si", 9.22, -9.79, -0.48], ["Si", 7.06, -7.99, -5.57], ["Si", 17.25, 0.97, -2.64], ["Si", 9.96, -4.46, -9.39], ["Si", 9.14, -6.23, -6.44], ["Si", 18.21, 2.66, -5.41], ["Si", 6.46, -6.25, -2.47], ["Si", 10.0, -4.41, -3.51], ["Si", 9.39, -6.25, -0.41], ["Si", 7.03, -4.47, -5.58], ["Si", 6.44, -2.66, -8.33], ["Si", 10.01, -0.89, -9.4], ["Si", 9.16, -2.7, -6.43], ["Si", 7.25, -0.88, -11.38], ["Si", 6.4, 0.63, -8.4], ["Si", 10.04, 2.69, -9.41], ["Si", 9.35, 0.87, -6.35], ["Si", 1.75, -0.89, 0.52], ["Pt", 5.5, 0.92, 1.15], ["Pt", 10.98, -8.06, -7.1], ["Pt", 8.25, 4.46, -10.05], ["Pt", 13.78, -8.03, -7.78], ["Pt", 10.98, -9.68, 1.15], ["Pt", 10.95, -4.42, -7.08], ["Pt", 8.22, -9.86, 1.84], ["Pt", 13.77, -4.45, -7.81], ["Pt", 11.01, -0.85, -7.11], ["Pt", 8.3, -6.25, 1.79], ["Pt", 13.79, -0.84, -7.8], ["Pt", 10.97, -2.52, -4.81], ["Pt", 5.52, -0.88, -1.13], ["Pt", 8.21, -2.75, -4.15], ["Pt", 8.29, -0.9, -1.87], ["Pt", 11.0, -2.86, 1.18], ["Pt", 11.04, 2.57, -7.08], ["Pt", 8.26, -2.63, 1.81], ["Pt", 13.79, 2.66, -7.77], ["Pt", 5.52, 2.72, -1.12], ["Pt", 8.29, 0.87, -4.16], ["Pt", 8.32, 2.68, -1.86], ["Pt", 11.04, 0.86, 1.16], ["Pt", 11.02, 6.15, -7.07], ["Pt", 8.27, 0.9, 1.82], ["Pt", 13.76, 6.25, -7.8], ["Pt", 11.01, 4.23, -4.77], ["Pt", 11.01, -8.0, -1.18], ["Pt", 8.24, 4.51, -4.13], ["Pt", 13.79, -8.03, -1.85], ["Pt", 11.03, 4.48, 1.14], ["Pt", 16.51, -4.51, -7.06], ["Pt", 8.25, 4.44, 1.81], ["Pt", 13.74, -8.04, 4.11], ["Pt", 16.5, -6.34, -4.77], ["Pt", 11.0, -4.51, -1.16], ["Pt", 13.75, -6.22, -4.15], ["Pt", 13.76, -4.47, -1.84], ["Pt", 16.51, -6.21, 1.12], ["Pt", 16.51, -0.91, -7.07], ["Pt", 13.7, -6.26, 1.78], ["Pt", 13.73, -4.5, 4.1], ["Pt", 16.48, -2.66, -4.85], ["Pt", 11.06, -0.92, -1.08], ["Pt", 13.74, -2.7, -4.12], ["Pt", 13.86, -0.86, -1.83], ["Pt", 16.49, -2.63, 1.16], ["Pt", 16.5, 2.66, -7.09], ["Pt", 13.73, -2.64, 1.81], ["Pt", 13.72, -0.93, 4.15], ["Pt", 11.13, 2.64, -1.09], ["Pt", 13.83, 0.87, -4.17], ["Pt", 13.95, 2.7, -1.85], ["Pt", 5.47, -6.24, -4.81], ["Pt", 10.99, 2.68, 4.79], ["Pt", 13.75, 0.9, 1.89], ["Pt", 2.74, -4.47, -1.76], ["Pt", 16.5, 4.44, -4.81], ["Pt", 11.07, 6.28, -1.15], ["Pt", 13.76, 4.5, -4.13], ["Pt", 13.89, 6.19, -1.81], ["Pt", 5.47, -2.68, -4.83], ["Pt", 10.99, 6.32, 4.75], ["Pt", 13.75, 4.44, 1.89], ["Pt", 2.75, -0.87, -1.78], ["Pt", 16.5, 8.12, -4.92], ["Pt", 16.52, -4.32, -1.16], ["Pt", 13.77, 8.02, -4.12], ["Pt", 19.28, -4.5, -1.82], ["Pt", 5.52, 0.84, -4.78], ["Pt", 5.48, -11.58, -1.12], ["Pt", 2.75, 0.89, -4.11], ["Pt", 8.25, -11.58, -1.82], ["Pt", 10.98, -9.78, -10.75], ["Pt", 19.23, -2.7, -4.08], ["Pt", 8.15, -8.02, -7.74], ["Pt", 10.99, -9.88, -4.86], ["Pt", 5.48, -8.04, -1.11], ["Pt", 8.24, -9.78, -4.13], ["Pt", 8.24, -8.0, -1.82], ["Pt", 10.94, -6.23, -10.72], ["Pt", 19.12, 0.87, -4.13], ["Pt", 8.08, -4.48, -7.76], ["Pt", 10.97, -6.23, -4.83], ["Pt", 5.5, -4.46, -1.11], ["Pt", 8.22, -6.24, -4.14], ["Pt", 8.25, -4.49, -1.82], ["Pt", 5.49, -6.26, 1.17], ["Pt", 8.23, -2.68, -10.04], ["Pt", 8.18, -0.9, -7.72], ["Pt", 5.49, -2.68, 1.16], ["Pt", 5.55, 2.49, -7.12], ["Pt", 8.23, 0.89, -10.02], ["Pt", 8.3, 2.69, -7.76]]}, "notes_on_the_results": {"doubts": ["Even with no defects, the shaken crystal's atoms ended 0.10 Å (rms) from the sites that another functional gave, so the host is unstable, or its structure depends on the functional. Its own distortion is in these values and in the perfect crystal's.", "In our other runs, in r²SCAN, this crystal distorted throughout a point defect's cell, so part of the value may come from the host's own distortion."]}, "run_times": ["relaxations with the learned potential PET-MAD, and not DFT, 4 runs (194 to 200 atoms): 31 to 63 s each on 4 vCPUs (AMD EPYC, Intel Xeon).", "PBEsol relaxation, in VASP, 6 runs (194 to 200 atoms): 1,197 to 3,827 s each on 32 vCPUs (AMD EPYC, Intel Xeon).", "r²SCAN single point with optical matrix elements, in VASP, 6 runs (194 to 200 atoms): 1,294 to 2,526 s each on 32 vCPUs (AMD EPYC, Intel Xeon).", "PBEsol single point with optical matrix elements, in VASP, 6 runs (194 to 200 atoms): 803 to 2,062 s each on 32 vCPUs (AMD EPYC, Intel Xeon).", "LDA single point with optical matrix elements, in VASP, 6 runs (194 to 200 atoms): 789 to 1,953 s each on 32 vCPUs (AMD EPYC, Intel Xeon)."]}